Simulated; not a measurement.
{"formula": "Zr5Si3", "space_group": "P6_3/mcm", "property": "sound speeds, the Debye temperature, and rough estimates of the thermal conductivity", "method": {"name": "Christoffel's equation for sound, starting from the crystal as relaxed in revPBE+D3", "program": "dft", "run_in": "revPBE+D3", "by_quantity": ["Debye temperature, longitudinal speed of sound, transverse speed of sound: revPBE+D3, from the elastic constants"], "in_general": "The elastic constants, from strained cells in the ground state's own method, give the speeds and the Debye temperature. Cahill's model gives the conductivity of a glass, and Slack's formula a rough one for the crystal, with no scattering calculated and the anharmonicity guessed from Poisson's ratio. In our test on 51 measured crystals, with r²SCAN's elastic constants, Slack's was typically off by a factor of 2.6, either way. The ground state's own program gives the stresses. Our own scripts fit the elastic constants to them, and apply the published formulas."}, "values": {"longitudinal_sound_speed_of_a_polycrystal_in_km/s": 6.62, "shear_sound_speed_of_a_polycrystal_in_km/s": 3.94, "Debye_mean_of_the_sound_speeds_in_km/s": 4.36, "highest_sound_speed_in_any_direction_in_km/s": 6.86, "lowest_sound_speed_in_any_direction_in_km/s": 3.79, "acoustic_impedance_of_a_polycrystal_in_MRayl": 40.4, "Debye_temperature_from_the_elastic_constants_in_K": 492, "least_lattice_thermal_conductivity_at_300_K_by_Cahill's_model_in_W/(m_K)": 0.99, "lattice_thermal_conductivity_at_300_K_by_Slack's_formula_in_W/(m_K)": null}, "structure": {"cell": {"a": 7.879, "c": 5.462}, "sites": [["Zr", "4d", "1/3", "2/3", 0], ["Zr", "6g", 0.2507, 0, 0.25], ["Si", "6g", 0.6091, 0, 0.25]], "relaxed_in": "revPBE+D3", "starting_structure": "a measured one from the Crystallography Open Database"}, "notes_on_the_results": {"notes": ["Sound, from the elastic constants by the DFT code's revPBE+D3: in a polycrystal 6.62 km/s lengthwise and 3.94 in shear, from a bulk modulus of 141 GPa, a shear modulus of 94.8 GPa and a density of 6.11 g/cm³. Its acoustic impedance is 40.4 MRayl.", "The three waves' speeds in km/s are 6.86, 3.91 and 3.79 along a; 6.59, 3.79 and 3.79 along c. Over all directions they range from 3.79 to 6.86.", "Debye temperature: 492 K, from a mean speed of 4.36 km/s, which is over the single crystal's directions and weights the slowest waves most.", "Cahill's model gives 0.99 W/(m K) at 300 K for the conductivity that its lattice would have as a glass, which is roughly the least that it could have.", "In revPBE+D3 it is a metal, whose electrons carry and scatter heat, so Slack's estimate is left out."]}, "run_times": {"this_calculation": ["revPBE+D3 relaxation in a fixed cell for the elastic constants, 4 runs (16 atoms, 1,053 k-points): from 17 s (4 steps) to 69 s (5 steps) on 16 vCPUs (AMD EPYC), summing to 2.9 min."]}}